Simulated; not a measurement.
{"material": "monolayer h-BN on Ru(0001)", "family": "monolayer boron nitride on conductors", "design": {"channel": "h-BN", "contact": "Ru", "face": null}, "system": "monolayer h-BN on Ru(0001)", "channel": "h-BN", "contact": "Ru", "contact_structure": "hcp", "contact_face": "(0001)", "method": "One unstrained sheet on a slab of the contact, relaxed in r²SCAN+rVV10 by our DFT code, with 0.1 eV of Gaussian smearing, from a structure that the learned potential PET-MAD had chosen and relaxed. The free sheet's HSE06 band edges, with spin–orbit shifts from r²SCAN in VASP, are placed by the electrostatic potential at the sheet's innermost atoms. The values are the cells' weighted mean.", "check_against_measurements": {"summary": "Against published spectra on nine clean conductors (graphite, and faces of Cu, Ni, Pt, Ir, Rh and Ru, such as those of Fernandez et al.), the hole barriers were all too low, by 0.49 eV on average. The change from one contact to another was 0.40 eV off (root mean square), against 0.93 for predicting no change, or 0.39 against 0.52 without Ni. Rh counts at the upper of its two bands, and Ru at an upper band that was read by eye from a figure of Brugger et al. (2008). With the value that they state, the change is 1.14 eV off, against 1.44. A tenth measured contact gave no result. The other properties, the metallic compounds and the layered conductors but graphite weren't compared. These figures are from single relaxations, with no second start close to the contact.", "properties": {"hole barrier": {"bar": "missed, with an error in a change of 1.14 eV if Ru counts at its source's own value, against a bar of 0.40 and 1.44 for predicting no change, though the least resolved change rests on the 0.40 eV that its upper band gives", "least_change_taken_as_resolved": "0.4 eV"}}}, "known_limit": "A grown sheet's large moiré, with its tightly and loosely bound regions, isn't represented. Free h-BN's calculated conduction edge lies at Γ and near the vacuum level, so it is probably a diffuse state outside the sheet, which a contact would move. It was shifted rigidly all the same. The barrier to the sheet's own band at K is about 0.5 eV higher. The relaxation finds one minimum, from a learned potential's choice, though the sheet may have both a close one and a distant one.", "limits": "This is an ideal, clean and static contact to an undoped sheet, unlike a metal that is evaporated straight onto one. The free sheet's edges are moved rigidly, which leaves out the contact's screening of the gap and the mixing of their states. Barriers read from transistors can be far lower. Only pure Fe, Co and Ni have spin, and no charge density wave is looked for. The sheet can shift one thin slab's work function by up to about 0.3 eV.", "definitions": "The electron barrier is the sheet's conduction edge less the Fermi level, and the hole barrier the Fermi level less its valence edge. The spacing is between the two facing planes of atoms. The work of separation parts the two without letting either relax.", "free_sheet": {"structure": "honeycomb", "lattice_A": [2.499, 2.499], "ionisation_energy_eV": 6.576, "electron_affinity_eV": 0.955}, "values": {"electron_barrier_eV": 2.958, "hole_barrier_eV": 2.663, "work_function_of_slab_underside_eV": 5.067, "vacuum_level_change_on_adding_sheet_eV": -1.02, "rigid_work_of_separation_J_per_m2": 0.446, "spacing_between_outer_planes_A": 3.379}, "cells": [{"contact_thickness": "5 planes", "contact_strains": [0.0101, 0.0101], "area_A2": 102.79, "weight": 0.5, "values": {"electron_barrier_eV": 2.903, "hole_barrier_eV": 2.718, "work_function_of_slab_underside_eV": 5.033, "vacuum_level_change_on_adding_sheet_eV": -1.041, "rigid_work_of_separation_J_per_m2": 0.448, "spacing_between_outer_planes_A": 3.365}, "largest_force_eV_per_A": 0.009, "structure_from_learned_potential": {"cell_A": [[-1.25, -10.823, 0.0], [8.748, -6.494, 0.0], [0.0, 0.0, 25.781]], "symbols": ["B", "N", "B", "N", "B", "N", "B", "N", "B", "N", "B", "N", "B", "N", "B", "N", "B", "N", "B", "N", "B", "N", "B", "N", "B", "N", "B", "N", "B", "N", "B", "N", "B", "N", "B", "N", "B", "N", "Ru", "Ru", "Ru", "Ru", "Ru", "Ru", "Ru", "Ru", "Ru", "Ru", "Ru", "Ru", "Ru", "Ru", "Ru", "Ru", "Ru", "Ru", "Ru", "Ru", "Ru", "Ru", "Ru", "Ru", "Ru", "Ru", "Ru", "Ru", "Ru", "Ru", "Ru", "Ru", "Ru", "Ru", "Ru", "Ru", "Ru", "Ru", "Ru", "Ru", "Ru", "Ru", "Ru", "Ru", "Ru", "Ru", "Ru", "Ru", "Ru", "Ru", "Ru", "Ru", "Ru", "Ru", "Ru", "Ru", "Ru", "Ru", "Ru", "Ru", "Ru", "Ru", "Ru", "Ru", "Ru", "Ru", "Ru", "Ru", "Ru", "Ru", "Ru", "Ru", "Ru", "Ru", "Ru", "Ru", "Ru", "Ru", "Ru", "Ru"], "positions_A": [[3.127, -22.02, 18.76], [3.126, -20.577, 18.778], [1.876, -19.856, 18.759], [1.876, -18.414, 18.781], [0.627, -17.691, 18.767], [0.626, -16.248, 18.779], [6.875, -24.186, 18.75], [6.875, -22.742, 18.733], [5.624, -22.021, 18.749], [5.625, -20.578, 18.777], [4.376, -19.856, 18.76], [4.377, -18.413, 18.755], [3.126, -17.693, 18.75], [3.125, -16.25, 18.754], [1.876, -15.527, 18.76], [1.877, -14.084, 18.776], [0.626, -13.364, 18.76], [0.627, -11.921, 18.757], [8.125, -22.02, 18.75], [8.124, -20.577, 18.779], [6.874, -19.856, 18.767], [6.876, -18.413, 18.78], [5.626, -17.691, 18.75], [5.625, -16.247, 18.756], [4.375, -15.526, 18.749], [4.375, -14.084, 18.779], [3.126, -13.362, 18.758], [3.127, -11.918, 18.758], [1.876, -11.198, 18.744], [1.875, -9.754, 18.758], [0.625, -9.033, 18.759], [0.627, -7.59, 18.778], [8.125, -17.692, 18.758], [8.124, -16.249, 18.777], [6.875, -15.527, 18.761], [6.876, -14.084, 18.778], [5.625, -13.363, 18.767], [5.625, -11.92, 18.778], [5.626, -12.987, 15.385], [3.438, -11.373, 15.387], [1.259, -9.744, 15.387], [-0.937, -8.119, 15.384], [5.942, -10.284, 15.384], [3.752, -8.659, 15.383], [1.563, -7.042, 15.385], [-0.622, -5.415, 15.389], [6.248, -7.582, 15.387], [4.065, -5.952, 15.387], [1.878, -4.335, 15.384], [-0.305, -2.71, 15.385], [6.568, -4.876, 15.387], [4.379, -3.251, 15.383], [2.187, -1.622, 15.386], [0.002, -0.004, 15.383], [4.999, -11.544, 13.337], [2.812, -9.921, 13.337], [0.625, -8.298, 13.337], [7.186, -13.168, 13.337], [5.311, -8.839, 13.337], [3.124, -7.215, 13.337], [0.937, -5.592, 13.337], [7.498, -10.462, 13.337], [5.624, -6.133, 13.337], [3.437, -4.51, 13.337], [1.25, -2.886, 13.337], [7.811, -7.756, 13.337], [4.686, -14.25, 13.337], [2.499, -12.627, 13.337], [0.312, -11.003, 13.337], [6.873, -15.874, 13.337], [5.624, -12.987, 11.193], [3.437, -11.364, 11.193], [1.25, -9.74, 11.193], [-0.937, -8.117, 11.193], [5.936, -10.282, 11.193], [3.749, -8.658, 11.193], [1.562, -7.035, 11.193], [-0.625, -5.411, 11.193], [6.249, -7.576, 11.193], [4.062, -5.953, 11.193], [1.875, -4.329, 11.193], [-0.312, -2.706, 11.193], [6.561, -4.87, 11.193], [4.374, -3.247, 11.193], [2.187, -1.623, 11.193], [0.0, 0.0, 11.193], [4.999, -11.544, 9.047], [2.812, -9.921, 9.047], [0.625, -8.298, 9.047], [7.186, -13.168, 9.047], [5.311, -8.839, 9.047], [3.124, -7.215, 9.047], [0.937, -5.592, 9.047], [7.498, -10.462, 9.047], [5.624, -6.133, 9.047], [3.437, -4.51, 9.047], [1.25, -2.886, 9.047], [7.811, -7.756, 9.047], [4.686, -14.25, 9.047], [2.499, -12.627, 9.047], [0.312, -11.003, 9.047], [6.873, -15.874, 9.047], [5.624, -12.987, 7.0], [3.437, -11.364, 7.0], [1.25, -9.74, 7.0], [-0.937, -8.117, 7.0], [5.936, -10.282, 7.0], [3.749, -8.658, 7.0], [1.562, -7.035, 7.0], [-0.625, -5.411, 7.0], [6.249, -7.576, 7.0], [4.062, -5.953, 7.0], [1.875, -4.329, 7.0], [-0.312, -2.706, 7.0], [6.561, -4.87, 7.0], [4.374, -3.247, 7.0], [2.187, -1.623, 7.0], [0.0, 0.0, 7.0]]}, "structure_after_dft": {"cell_A": [[-1.25, -10.823, 0.0], [8.748, -6.494, 0.0], [0.0, 0.0, 25.781]], "symbols": ["B", "N", "B", "N", "B", "N", "B", "N", "B", "N", "B", "N", "B", "N", "B", "N", "B", "N", "B", "N", "B", "N", "B", "N", "B", "N", "B", "N", "B", "N", "B", "N", "B", "N", "B", "N", "B", "N", "Ru", "Ru", "Ru", "Ru", "Ru", "Ru", "Ru", "Ru", "Ru", "Ru", "Ru", "Ru", "Ru", "Ru", "Ru", "Ru", "Ru", "Ru", "Ru", "Ru", "Ru", "Ru", "Ru", "Ru", "Ru", "Ru", "Ru", "Ru", "Ru", "Ru", "Ru", "Ru", "Ru", "Ru", "Ru", "Ru", "Ru", "Ru", "Ru", "Ru", "Ru", "Ru", "Ru", "Ru", "Ru", "Ru", "Ru", "Ru", "Ru", "Ru", "Ru", "Ru", "Ru", "Ru", "Ru", "Ru", "Ru", "Ru", "Ru", "Ru", "Ru", "Ru", "Ru", "Ru", "Ru", "Ru", "Ru", "Ru", "Ru", "Ru", "Ru", "Ru", "Ru", "Ru", "Ru", "Ru", "Ru", "Ru", "Ru", "Ru"], "positions_A": [[3.129, -22.019, 18.737], [3.127, -20.576, 18.754], [1.877, -19.855, 18.739], [1.878, -18.413, 18.757], [0.629, -17.69, 18.744], [0.628, -16.246, 18.75], [6.878, -24.185, 18.726], [6.877, -22.741, 18.711], [5.626, -22.02, 18.726], [5.626, -20.578, 18.75], [4.377, -19.855, 18.737], [4.38, -18.412, 18.73], [3.128, -17.692, 18.728], [3.126, -16.25, 18.73], [1.878, -15.526, 18.737], [1.879, -14.083, 18.754], [0.628, -13.363, 18.737], [0.629, -11.92, 18.731], [8.127, -22.019, 18.726], [8.125, -20.576, 18.751], [6.876, -19.855, 18.744], [6.877, -18.411, 18.757], [5.628, -17.69, 18.729], [5.626, -16.245, 18.731], [4.376, -15.525, 18.728], [4.376, -14.083, 18.757], [3.128, -13.361, 18.739], [3.129, -11.916, 18.732], [1.878, -11.197, 18.719], [1.876, -9.754, 18.732], [0.627, -9.032, 18.737], [0.629, -7.588, 18.751], [8.127, -17.691, 18.739], [8.126, -16.248, 18.754], [6.877, -15.526, 18.738], [6.878, -14.083, 18.749], [5.627, -13.362, 18.744], [5.627, -11.92, 18.75], [5.62, -12.984, 15.371], [3.432, -11.373, 15.377], [1.26, -9.74, 15.377], [-0.939, -8.113, 15.371], [5.941, -10.282, 15.371], [3.745, -8.653, 15.371], [1.561, -7.04, 15.371], [-0.625, -5.412, 15.384], [6.245, -7.577, 15.377], [4.063, -5.949, 15.378], [1.872, -4.333, 15.371], [-0.308, -2.704, 15.371], [6.563, -4.873, 15.377], [4.38, -3.246, 15.371], [2.181, -1.615, 15.378], [-0.002, -0.006, 15.371], [4.999, -11.544, 13.333], [2.812, -9.921, 13.333], [0.625, -8.298, 13.333], [7.186, -13.168, 13.333], [5.311, -8.839, 13.333], [3.124, -7.215, 13.333], [0.937, -5.592, 13.333], [7.498, -10.462, 13.333], [5.624, -6.133, 13.333], [3.437, -4.51, 13.333], [1.25, -2.886, 13.333], [7.811, -7.756, 13.333], [4.686, -14.25, 13.333], [2.499, -12.627, 13.333], [0.312, -11.003, 13.333], [6.873, -15.874, 13.333], [5.624, -12.987, 11.2], [3.437, -11.364, 11.2], [1.25, -9.74, 11.2], [-0.937, -8.117, 11.2], [5.936, -10.282, 11.2], [3.749, -8.658, 11.2], [1.562, -7.035, 11.2], [-0.625, -5.411, 11.2], [6.249, -7.576, 11.2], [4.062, -5.953, 11.2], [1.875, -4.329, 11.2], [-0.312, -2.706, 11.2], [6.561, -4.87, 11.2], [4.374, -3.247, 11.2], [2.187, -1.623, 11.2], [0.0, 0.0, 11.2], [4.999, -11.544, 9.07], [2.812, -9.921, 9.07], [0.625, -8.298, 9.07], [7.186, -13.168, 9.07], [5.311, -8.839, 9.07], [3.124, -7.215, 9.07], [0.937, -5.592, 9.07], [7.498, -10.462, 9.07], [5.624, -6.133, 9.07], [3.437, -4.51, 9.07], [1.25, -2.886, 9.07], [7.811, -7.756, 9.07], [4.686, -14.25, 9.07], [2.499, -12.627, 9.07], [0.312, -11.003, 9.07], [6.873, -15.874, 9.07], [5.624, -12.987, 7.028], [3.437, -11.364, 7.028], [1.25, -9.74, 7.028], [-0.937, -8.117, 7.028], [5.936, -10.282, 7.028], [3.749, -8.658, 7.028], [1.562, -7.035, 7.028], [-0.625, -5.411, 7.028], [6.249, -7.576, 7.028], [4.062, -5.953, 7.028], [1.875, -4.329, 7.028], [-0.312, -2.706, 7.028], [6.561, -4.87, 7.028], [4.374, -3.247, 7.028], [2.187, -1.623, 7.028], [0.0, 0.0, 7.028]]}}, {"contact_thickness": "6 planes", "contact_strains": [0.0101, 0.0101], "area_A2": 102.79, "weight": 0.5, "values": {"electron_barrier_eV": 3.013, "hole_barrier_eV": 2.608, "work_function_of_slab_underside_eV": 5.102, "vacuum_level_change_on_adding_sheet_eV": -1.0, "rigid_work_of_separation_J_per_m2": 0.444, "spacing_between_outer_planes_A": 3.393}, "largest_force_eV_per_A": 0.009, "structure_from_learned_potential": {"cell_A": [[-1.25, -10.823, 0.0], [8.748, -6.494, 0.0], [0.0, 0.0, 27.909]], "symbols": ["B", "N", "B", "N", "B", "N", "B", "N", "B", "N", "B", "N", "B", "N", "B", "N", "B", "N", "B", "N", "B", "N", "B", "N", "B", "N", "B", "N", "B", "N", "B", "N", "B", "N", "B", "N", "B", "N", "Ru", "Ru", "Ru", "Ru", "Ru", "Ru", "Ru", "Ru", "Ru", "Ru", "Ru", "Ru", "Ru", "Ru", "Ru", "Ru", "Ru", "Ru", "Ru", "Ru", "Ru", "Ru", "Ru", "Ru", "Ru", "Ru", "Ru", "Ru", "Ru", "Ru", "Ru", "Ru", "Ru", "Ru", "Ru", "Ru", "Ru", "Ru", "Ru", "Ru", "Ru", "Ru", "Ru", "Ru", "Ru", "Ru", "Ru", "Ru", "Ru", "Ru", "Ru", "Ru", "Ru", "Ru", "Ru", "Ru", "Ru", "Ru", "Ru", "Ru", "Ru", "Ru", "Ru", "Ru", "Ru", "Ru", "Ru", "Ru", "Ru", "Ru", "Ru", "Ru", "Ru", "Ru", "Ru", "Ru", "Ru", "Ru", "Ru", "Ru", "Ru", "Ru", "Ru", "Ru", "Ru", "Ru", "Ru", "Ru", "Ru", "Ru", "Ru", "Ru", "Ru", "Ru", "Ru", "Ru"], "positions_A": [[3.127, -22.023, 20.887], [3.126, -20.58, 20.906], [1.876, -19.859, 20.887], [1.876, -18.416, 20.908], [0.627, -17.694, 20.894], [0.626, -16.251, 20.906], [6.876, -24.188, 20.874], [6.875, -22.745, 20.856], [5.625, -22.024, 20.874], [5.625, -20.58, 20.904], [4.376, -19.859, 20.887], [4.377, -18.416, 20.881], [3.126, -17.695, 20.876], [3.125, -16.252, 20.88], [1.876, -15.53, 20.888], [1.877, -14.087, 20.905], [0.626, -13.366, 20.886], [0.627, -11.923, 20.882], [8.125, -22.023, 20.875], [8.124, -20.58, 20.905], [6.874, -19.859, 20.894], [6.876, -18.415, 20.909], [5.626, -17.694, 20.877], [5.625, -16.25, 20.883], [4.375, -15.529, 20.876], [4.375, -14.086, 20.908], [3.126, -13.365, 20.886], [3.127, -11.921, 20.884], [1.876, -11.2, 20.867], [1.875, -9.757, 20.883], [0.626, -9.035, 20.885], [0.627, -7.592, 20.904], [8.125, -17.695, 20.886], [8.124, -16.252, 20.905], [6.875, -15.529, 20.889], [6.876, -14.087, 20.905], [5.625, -13.366, 20.894], [5.625, -11.923, 20.904], [5.625, -12.987, 17.511], [3.437, -11.373, 17.513], [1.259, -9.744, 17.514], [-0.938, -8.12, 17.51], [5.942, -10.284, 17.51], [3.752, -8.66, 17.51], [1.562, -7.042, 17.512], [-0.622, -5.416, 17.515], [6.248, -7.582, 17.513], [4.064, -5.952, 17.513], [1.877, -4.336, 17.51], [-0.305, -2.71, 17.512], [6.567, -4.876, 17.513], [4.379, -3.252, 17.51], [2.187, -1.622, 17.513], [0.002, -0.005, 17.51], [4.999, -11.544, 15.465], [2.812, -9.921, 15.465], [0.625, -8.298, 15.465], [7.186, -13.168, 15.465], [5.311, -8.839, 15.465], [3.124, -7.215, 15.465], [0.937, -5.592, 15.465], [7.498, -10.462, 15.465], [5.624, -6.133, 15.465], [3.437, -4.51, 15.465], [1.25, -2.886, 15.465], [7.811, -7.756, 15.465], [4.686, -14.25, 15.465], [2.499, -12.627, 15.465], [0.312, -11.003, 15.465], [6.873, -15.874, 15.465], [5.624, -12.987, 13.313], [3.437, -11.364, 13.313], [1.25, -9.74, 13.313], [-0.937, -8.117, 13.313], [5.936, -10.282, 13.313], [3.749, -8.658, 13.313], [1.562, -7.035, 13.313], [-0.625, -5.411, 13.313], [6.249, -7.576, 13.313], [4.062, -5.953, 13.313], [1.875, -4.329, 13.313], [-0.312, -2.706, 13.313], [6.561, -4.87, 13.313], [4.374, -3.247, 13.313], [2.187, -1.623, 13.313], [0.0, 0.0, 13.313], [4.999, -11.544, 11.201], [2.812, -9.921, 11.201], [0.625, -8.298, 11.201], [7.186, -13.168, 11.201], [5.311, -8.839, 11.201], [3.124, -7.215, 11.201], [0.937, -5.592, 11.201], [7.498, -10.462, 11.201], [5.624, -6.133, 11.201], [3.437, -4.51, 11.201], [1.25, -2.886, 11.201], [7.811, -7.756, 11.201], [4.686, -14.25, 11.201], [2.499, -12.627, 11.201], [0.312, -11.003, 11.201], [6.873, -15.874, 11.201], [5.624, -12.987, 9.046], [3.437, -11.364, 9.046], [1.25, -9.74, 9.046], [-0.937, -8.117, 9.046], [5.936, -10.282, 9.046], [3.749, -8.658, 9.046], [1.562, -7.035, 9.046], [-0.625, -5.411, 9.046], [6.249, -7.576, 9.046], [4.062, -5.953, 9.046], [1.875, -4.329, 9.046], [-0.312, -2.706, 9.046], [6.561, -4.87, 9.046], [4.374, -3.247, 9.046], [2.187, -1.623, 9.046], [0.0, 0.0, 9.046], [4.999, -11.544, 7.0], [2.812, -9.921, 7.0], [0.625, -8.298, 7.0], [7.186, -13.168, 7.0], [5.311, -8.839, 7.0], [3.124, -7.215, 7.0], [0.937, -5.592, 7.0], [7.498, -10.462, 7.0], [5.624, -6.133, 7.0], [3.437, -4.51, 7.0], [1.25, -2.886, 7.0], [7.811, -7.756, 7.0], [4.686, -14.25, 7.0], [2.499, -12.627, 7.0], [0.312, -11.003, 7.0], [6.873, -15.874, 7.0]]}, "structure_after_dft": {"cell_A": [[-1.25, -10.823, 0.0], [8.748, -6.494, 0.0], [0.0, 0.0, 27.909]], "symbols": ["B", "N", "B", "N", "B", "N", "B", "N", "B", "N", "B", "N", "B", "N", "B", "N", "B", "N", "B", "N", "B", "N", "B", "N", "B", "N", "B", "N", "B", "N", "B", "N", "B", "N", "B", "N", "B", "N", "Ru", "Ru", "Ru", "Ru", "Ru", "Ru", "Ru", "Ru", "Ru", "Ru", "Ru", "Ru", "Ru", "Ru", "Ru", "Ru", "Ru", "Ru", "Ru", "Ru", "Ru", "Ru", "Ru", "Ru", "Ru", "Ru", "Ru", "Ru", "Ru", "Ru", "Ru", "Ru", "Ru", "Ru", "Ru", "Ru", "Ru", "Ru", "Ru", "Ru", "Ru", "Ru", "Ru", "Ru", "Ru", "Ru", "Ru", "Ru", "Ru", "Ru", "Ru", "Ru", "Ru", "Ru", "Ru", "Ru", "Ru", "Ru", "Ru", "Ru", "Ru", "Ru", "Ru", "Ru", "Ru", "Ru", "Ru", "Ru", "Ru", "Ru", "Ru", "Ru", "Ru", "Ru", "Ru", "Ru", "Ru", "Ru", "Ru", "Ru", "Ru", "Ru", "Ru", "Ru", "Ru", "Ru", "Ru", "Ru", "Ru", "Ru", "Ru", "Ru", "Ru", "Ru", "Ru", "Ru"], "positions_A": [[3.13, -22.02, 20.864], [3.128, -20.577, 20.879], [1.878, -19.857, 20.866], [1.879, -18.414, 20.882], [0.63, -17.692, 20.87], [0.629, -16.248, 20.876], [6.879, -24.186, 20.854], [6.878, -22.743, 20.84], [5.627, -22.021, 20.854], [5.627, -20.579, 20.875], [4.378, -19.857, 20.864], [4.381, -18.414, 20.858], [3.129, -17.694, 20.856], [3.128, -16.251, 20.858], [1.879, -15.527, 20.864], [1.88, -14.085, 20.879], [0.63, -13.364, 20.864], [0.63, -11.922, 20.859], [8.128, -22.02, 20.854], [8.126, -20.578, 20.876], [6.877, -19.856, 20.87], [6.878, -18.413, 20.883], [5.629, -17.691, 20.856], [5.627, -16.247, 20.859], [4.377, -15.527, 20.856], [4.378, -14.084, 20.883], [3.129, -13.362, 20.866], [3.13, -11.918, 20.86], [1.879, -11.198, 20.848], [1.877, -9.755, 20.86], [0.628, -9.033, 20.864], [0.63, -7.59, 20.876], [8.128, -17.692, 20.866], [8.127, -16.25, 20.879], [6.878, -15.527, 20.864], [6.879, -14.085, 20.875], [5.628, -13.364, 20.87], [5.628, -11.921, 20.876], [5.622, -12.985, 17.47], [3.434, -11.37, 17.475], [1.256, -9.74, 17.475], [-0.939, -8.115, 17.47], [5.939, -10.281, 17.47], [3.748, -8.656, 17.47], [1.561, -7.038, 17.47], [-0.625, -5.412, 17.48], [6.245, -7.577, 17.475], [4.063, -5.949, 17.475], [1.874, -4.332, 17.47], [-0.309, -2.706, 17.47], [6.564, -4.873, 17.475], [4.377, -3.247, 17.47], [2.183, -1.618, 17.475], [-0.001, -0.002, 17.47], [4.999, -11.544, 15.446], [2.812, -9.921, 15.446], [0.625, -8.298, 15.446], [7.186, -13.168, 15.446], [5.311, -8.839, 15.446], [3.124, -7.215, 15.446], [0.937, -5.592, 15.446], [7.498, -10.462, 15.446], [5.624, -6.133, 15.446], [3.437, -4.51, 15.446], [1.25, -2.886, 15.446], [7.811, -7.756, 15.446], [4.686, -14.25, 15.446], [2.499, -12.627, 15.446], [0.312, -11.003, 15.446], [6.873, -15.874, 15.446], [5.624, -12.987, 13.329], [3.437, -11.364, 13.329], [1.25, -9.74, 13.329], [-0.937, -8.117, 13.329], [5.936, -10.282, 13.329], [3.749, -8.658, 13.329], [1.562, -7.035, 13.329], [-0.625, -5.411, 13.329], [6.249, -7.576, 13.329], [4.062, -5.953, 13.329], [1.875, -4.329, 13.329], [-0.312, -2.706, 13.329], [6.561, -4.87, 13.329], [4.374, -3.247, 13.329], [2.187, -1.623, 13.329], [0.0, 0.0, 13.329], [4.999, -11.544, 11.189], [2.812, -9.921, 11.189], [0.625, -8.298, 11.189], [7.186, -13.168, 11.189], [5.311, -8.839, 11.189], [3.124, -7.215, 11.189], [0.937, -5.592, 11.189], [7.498, -10.462, 11.189], [5.624, -6.133, 11.189], [3.437, -4.51, 11.189], [1.25, -2.886, 11.189], [7.811, -7.756, 11.189], [4.686, -14.25, 11.189], [2.499, -12.627, 11.189], [0.312, -11.003, 11.189], [6.873, -15.874, 11.189], [5.624, -12.987, 9.072], [3.437, -11.364, 9.072], [1.25, -9.74, 9.072], [-0.937, -8.117, 9.072], [5.936, -10.282, 9.072], [3.749, -8.658, 9.072], [1.562, -7.035, 9.072], [-0.625, -5.411, 9.072], [6.249, -7.576, 9.072], [4.062, -5.953, 9.072], [1.875, -4.329, 9.072], [-0.312, -2.706, 9.072], [6.561, -4.87, 9.072], [4.374, -3.247, 9.072], [2.187, -1.623, 9.072], [0.0, 0.0, 9.072], [4.999, -11.544, 7.044], [2.812, -9.921, 7.044], [0.625, -8.298, 7.044], [7.186, -13.168, 7.044], [5.311, -8.839, 7.044], [3.124, -7.215, 7.044], [0.937, -5.592, 7.044], [7.498, -10.462, 7.044], [5.624, -6.133, 7.044], [3.437, -4.51, 7.044], [1.25, -2.886, 7.044], [7.811, -7.756, 7.044], [4.686, -14.25, 7.044], [2.499, -12.627, 7.044], [0.312, -11.003, 7.044], [6.873, -15.874, 7.044]]}}], "run_times": ["starting structure from the learned potential PET-MAD, 2 runs (118 to 134 atoms): 46 to 50 s each on 16 vCPUs (AMD EPYC).", "r²SCAN+rVV10 relaxation in our DFT code, 2 runs (118 to 134 atoms): 175 to 288 s each on 60 vCPUs (AMD EPYC).", "r²SCAN+rVV10 single point in our DFT code, 2 runs (118 to 134 atoms): 209 to 521 s each on 60 vCPUs (AMD EPYC).", "r²SCAN+rVV10 single points on the whole and its two parts in our DFT code, 2 runs (118 to 134 atoms): 134 to 147 s each on 60 vCPUs (AMD EPYC)."]}